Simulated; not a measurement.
{"formula": "KPO2NH", "space_group": "R-3", "property": "orbital make-up of the electronic states", "method": {"name": "r²SCAN, with Löwdin's projections of the states", "program": "our DFT code", "known_error": "In our tests on 61 crystals, our DFT code and VASP agreed within 0.05 eV on a centre and 1 point on a share nine times in ten, but another choice of orbitals often changes a share by 10 to 60% of itself, and typically moves a centre by 0.1 eV, or by 0.3 for an early metal's d and 0.7 for a metal's p."}, "notes": ["Our DFT code projects the states on free atoms' orbitals, made orthogonal by Löwdin's method, and our own script averages over energy, so counts and shares are approximate.", "A shell's centre is the mean energy of the middle 80% of its filled states, over all its element's atoms, and its marks are the means around their 10% and 90% points. Its count includes its share of the bonds, so a formally empty shell has one too.", "What a shell has below the lowest energy that is counted, as in the 2s bands of N, O and F, is left out, so its count can be short.", "Energies are from the valence-band top, and states are counted down to −12 eV, or −17 for K 3p. A shell may have gaps between its marks, so its centre is a mean and needn't be a level. Weight in a distant band can pull a mark far out, and the centre too.", "The shares of the highest filled and the lowest empty state are means over any states that are degenerate with them. Those within 0.3 eV can differ, since a flatter band nearby can outweigh that state.", "The remaining notes are on the crystal's structure and ground state.", "The gap in r²SCAN is typically 20 to 30% too narrow, by our tests."], "caution": "Some of these results are doubtful; see the notes after them.", "structure": {"cell": {"a": 12.641, "c": 10.174}, "sites": [["K", "18f", 0.0376, 0.2636, 0.0902], ["P", "18f", 0.0229, 0.1472, 0.6976], ["O", "18f", 0.029, 0.1749, 0.8411], ["O", "18f", 0.0392, 0.2437, 0.6], ["N", "18f", 0.0211, 0.1332, 0.3379], ["H", "18f", 0.0284, 0.1696, 0.43]], "relaxed_in": "r²SCAN", "starting_structure": "a calculated one from the Materials Project"}, "values": {"filled_shells": {"K 3p": {"electrons_per_atom": 6.0, "centre_eV": -10.95, "lower_mark_eV": -11.1, "upper_mark_eV": -10.8}, "P 3p": {"electrons_per_atom": 1.3, "centre_eV": -5.1, "lower_mark_eV": -8.1, "upper_mark_eV": -2.1}, "O 2p": {"electrons_per_atom": 5.1, "centre_eV": -1.9, "lower_mark_eV": -4.6, "upper_mark_eV": -0.4}, "N 2p": {"electrons_per_atom": 4.4, "centre_eV": -3.92, "lower_mark_eV": -8.4, "upper_mark_eV": -0.1}, "H 1s": {"electrons_per_atom": 0.4, "centre_eV": -6.54, "lower_mark_eV": -8.3, "upper_mark_eV": -3.4}}, "shares_within_0.3_eV_of_the_valence_band_top_percent": {"N 2p": 50, "O 2p": 45, "P 3p": 1, "the rest": 3}, "shares_within_0.3_eV_of_the_conduction_band_bottom_percent": {"H 1s": 6, "O 2p": 1, "N 2p": 1, "the rest": 92}, "shares_of_the_highest_filled_state_percent": {"O 2p": 57, "N 2p": 39, "P 3p": 1, "the rest": 3}, "shares_of_the_lowest_empty_state_percent": {"H 1s": 5, "the rest": 94}}, "ground_state": {"method": "r²SCAN", "program": "our DFT code", "energy_above_hull_meV_per_atom": 0, "magnetic_order": "none"}, "notes_on_the_results": {"notes": ["The highest energy at which K 3p holds most of the states is −10.79 eV, and the next band begins 2.10 eV above that.", "The rest of the states lies in shells that aren't named, such as most elements' outer s, or in no orbital, as between the atoms. At the conduction-band bottom it is so large that the named shells are a poor description. Most metals' empty p shells aren't projected on, so their neighbours' counts and shares take in part of that weight."]}, "run_times": {"this_property": ["Our DFT code, r²SCAN single point with density of states (36 atoms, 4×4×4 k-mesh, 8×8×8 k-mesh for the density of states): 41 s on 16 vCPUs (AMD EPYC)."]}}